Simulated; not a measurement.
{"formula": "RbTl2IrBr6", "space_group": "Pmmn", "property": "Mössbauer parameters", "of": {"nucleus": "193Ir"}, "method": {"name": "r²SCAN+rVV10", "program": "dft", "known_error": "These runs use's own PAW data, which differ from the ground state's."}, "notes": ["Spin–orbit coupling is left out, which can move the gradients at and beside Tl and Ir. In our tests it moved some heavy elements' by next to nothing, and Bi's in Bi₂Se₃ by over half.", "The remaining notes are on the crystal's structure and ground state.", "In our tests on compounds of Rh, Ir, Pd, Pt or Au with oxygen or a halogen, the gap in r²SCAN+rVV10 was typically 30 to 50% narrower than HSE06's, which may itself be too wide.", "With spin–orbit coupling a gap in r²SCAN+rVV10 is usually too narrow, so it needn't be nearer the real one than the gap without."], "structure": {"origin_choice": 2, "cell": {"a": 7.246, "b": 10.982, "c": 9.128}, "sites": [["Rb", "2a", 0.25, 0.25, 0.1686], ["Tl", "4e", 0.25, 0.0502, 0.6641], ["Ir", "2b", 0.25, 0.75, 0.3187], ["Br", "4e", 0.25, 0.5236, 0.3193], ["Br", "4f", 0.506, 0.25, 0.8719], ["Br", "4f", 0.5078, 0.25, 0.4864]], "relaxed_in": "r²SCAN+rVV10", "starting_structure": "a calculated one from the Alexandria database"}, "values": {"sites": {"Ir": {"isomer_shift_mm_per_s": -1.95, "quadrupole_splitting_mm_per_s": 0.23, "Vzz_1e21_V_per_m2": 1.5, "asymmetry": 0.13, "Vzz_axis": "along c"}}}, "ground_state": {"method": "r²SCAN+rVV10", "program": "dft", "energy_above_hull_meV_per_atom": 67, "magnetic_order": "none"}, "notes_on_the_results": {"notes": ["The parameters are for atoms at rest. Velocities are for the γ ray of 73 keV. The splitting has the sign of eQVzz, for the ground level's tabulated quadrupole moment Q of +751 mb (Stone, IAEA, INDC(NDS)-0833, 2021).", "By Löwdin's projections in the DFT code, Ir's d orbitals hold 7.79 electrons, and dxy + dx²−y² − (dxz + dyz)/2 − dz² is +0.02, with z along the axis of Vzz. These counts move charge from anions to cations, so they compare only between sites with like neighbours, and to about 0.03 electron. A positive imbalance makes Vzz more positive, but uneven p orbitals, which aren't counted, often outweigh it.", "The isomer shift is against Ir metal, from the density at the nucleus by a straight line that is fitted to the measured shifts of 7 sites. So few sites make the known error itself unsure, and five of them are complex ions, which we calculated in salts of our own choice."]}, "run_times": {"this_property": ["r²SCAN+rVV10 single point with electric field gradients (20 atoms, 60 k-points): 51 s on 4 vCPUs (Intel Xeon).", "r²SCAN+rVV10 single point (20 atoms, 60 k-points): 27 s on 16 vCPUs (Intel Xeon).", "Together these used 11 vCPU-minutes."]}}